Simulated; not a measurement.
{"formula": "PtTeBr2", "space_group": "P-1", "property": "band gap", "method": {"name": "HSE06, without phonons or spin–orbit coupling, but for the values that name the coupling", "program": "dft", "known_error": "In our tests on nine compounds of Pd, Pt or Ir without moments, none an oxide, fluoride or chloride, HSE06 missed the measured gap by 0.3 eV on average, either way."}, "notes": ["The change that spin–orbit coupling makes to the gap is from HSE06 made self-consistent with it.", "Coordinates of k are in the reciprocal axes of the conventional cell."], "values": {"band_gap_eV": 1.18, "gap_type": "indirect", "valence_top_at": "Γ", "conduction_bottom_at": "zone-boundary point k = (0.5, 0, 0)", "least_direct_gap_eV": 1.52, "least_direct_gap_at": "zone-boundary point k = (0.5, 0, 0)", "band_gap_with_spin_orbit_eV": 1.12, "least_direct_gap_with_spin_orbit_eV": 1.46}, "structure": {"cell": {"a": 4.01, "b": 6.893, "c": 8.192, "alpha": 72.47, "beta": 84.85, "gamma": 84.32}, "sites": [["Pt", "2i", 0.2262, 0.2445, 0.4967], ["Te", "2i", 0.3099, 0.9891, 0.3215], ["Br", "2i", 0.1777, 0.4796, 0.6891], ["Br", "2i", 0.3057, 0.7855, 0.9368]], "relaxed_in": "r²SCAN+rVV10", "starting_structure": "a calculated one from the Open Quantum Materials Database"}, "ground_state": {"method": "r²SCAN+rVV10", "program": "dft", "energy_above_hull_meV_per_atom": 3, "band_gap_eV": 0.83, "band_gap_with_spin_orbit_eV": 0.78, "magnetic_order": "none"}, "run_times": {"this_property": ["HSE06 single point with band energies (8 atoms, 72 k-points, bands at 6 k-points): 23 s on 16 vCPUs (AMD EPYC).", "HSE06 single point, 2 runs (8 atoms): 7 s (24 k-points) and 13 s (72 k-points) on 16 vCPUs (AMD EPYC).", "HSE06+SOC single point (8 atoms, 24 k-points): 39 s on 16 vCPUs (AMD EPYC).", "Together these used 22 vCPU-minutes."]}}